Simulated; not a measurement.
{"formula": "HfCoIn", "space_group": "P-62m", "property": "orbital make-up of the electronic states", "method": {"name": "r²SCAN, with Löwdin's projections of the states", "program": "our DFT code", "known_error": "In our tests on 61 crystals, our DFT code and VASP agreed within 0.05 eV on a centre and 1 point on a share nine times in ten, but another choice of orbitals often changes a share by 10 to 60% of itself, and typically moves a centre by 0.1 eV, or by 0.3 for an early metal's d and 0.7 for a metal's p."}, "notes": ["Our DFT code projects the states on free atoms' orbitals, made orthogonal by Löwdin's method, and our own script averages over energy, so counts and shares are approximate.", "A shell's centre is the mean energy of the middle 80% of its filled states, over all its element's atoms, and its marks are the means around their 10% and 90% points. Its count includes its share of the bonds, so a formally empty shell has one too.", "Energies are from the Fermi level, and states are counted down to −12 eV, or −17 for Hf 5d, In 5s and In 5p. A shell may have gaps between its marks, so its centre is a mean and needn't be a level. Weight in a distant band can pull a mark far out, and the centre too.", "Densities of states are of both spins, and are converged to about 5%, except beside narrow peaks and in dips. Those at the Fermi level are averaged over about 0.1 eV, so beside a steep edge they take in its tail.", "The rest of the states lies in shells that aren't named, such as most elements' outer s, or in no orbital, as between the atoms. Most metals' empty p shells aren't projected on, so their neighbours' counts and shares take in part of that weight.", "These states are calculated without spin–orbit coupling, which would split Hf 5d and In 5p.", "The remaining notes are on the crystal's structure and ground state.", "r²SCAN puts the magnetic metals Cr, Fe and Co too low in energy beside many of their compounds, so one that has been made can seem unstable, most of all where that element is among its competing phases.", "r²SCAN can give a metal moments that are too large, or that the real one lacks, and can choose the wrong order."], "caution": "The crystal's structure or ground state is in some doubt; see the notes after the results.", "structure": {"cell": {"a": 7.35, "c": 3.324}, "sites": [["Hf", "3f", 0.3975, 0, 0], ["Co", "1a", 0, 0, 0], ["Co", "2d", "1/3", "2/3", 0.5], ["In", "3g", 0.7311, 0, 0.5]], "relaxed_in": "r²SCAN", "starting_structure": "a calculated one from the Alexandria database"}, "values": {"filled_shells": {"Hf 5d": {"electrons_per_atom": 3.1, "centre_eV": -2.1, "lower_mark_eV": -5.3, "upper_mark_eV": -0.4}, "Co 3d": {"electrons_per_atom": 7.9, "centre_eV": -1.75, "lower_mark_eV": -3.0, "upper_mark_eV": -0.7}, "In 5s": {"electrons_per_atom": 1.1, "centre_eV": -6.34, "lower_mark_eV": -8.6, "upper_mark_eV": -2.7}, "In 5p": {"electrons_per_atom": 2.5, "centre_eV": -2.98, "lower_mark_eV": -6.6, "upper_mark_eV": -0.6}}, "states_at_the_fermi_level_per_eV_per_atom": 0.69, "mean_states_per_eV_per_atom_in_ranges_from_the_fermi_level": {"−1.5 to 0 eV": 1.2, "−0.3 to 0 eV": 0.7, "0 to 0.3 eV": 0.44, "0 to 1.5 eV": 0.46}, "shares_at_the_fermi_level_percent": {"Co 3d": 37, "Hf 5d": 35, "In 5p": 20, "In 5s": 1, "the rest": 7}, "states_at_the_fermi_level_per_eV_per_atom_of_its_element": {"Hf 5d": 0.73, "Co 3d": 0.78, "In 5s": 0.016, "In 5p": 0.41}}, "ground_state": {"method": "r²SCAN", "program": "our DFT code", "energy_above_hull_meV_per_atom": 81, "magnetic_order": "ferrimagnetic", "kind_of_order_is_decided_in_this_method": false}, "notes_on_the_results": {"notes": ["Within 1.5 eV of the Fermi level the density of states, per eV and atom and averaged over about 0.1 eV, is highest (2.14) at −1.20 eV. It stays above half of that from −1.43 to −0.53 eV. Within 1.5 eV of the Fermi level it is lowest (0.15) at +0.40 eV.", "The remaining notes are on the crystal's structure and ground state.", "Another structure of this formula, one from Alexandria in space group Cmcm, lies 10 meV per atom below the crystal.", "The magnetic order is undecided, since most of the net moment is that of Co spins, alone or in chains or layers, on which the other spins' couplings largely cancel, and no order was obtained that differs only in that these alternate."]}, "run_times": {"this_property": ["Our DFT code, r²SCAN single point with density of states (9 atoms, 396 k-points, 2,420-point k-mesh for the density of states, spin-polarised): 1.8 min on 16 vCPUs (Intel Xeon)."]}}